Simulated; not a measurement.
{"film": "amorphous In–Ga oxide (In:Ga = 1:5)", "defect": "an oxygen vacancy", "method": "Plane-wave PAW DFT in VASP 6.6.1, with the potentials In_d, Ga_d_GW, Zn, O and H, at 450 eV, in a periodic amorphous cell of about 72 metal atoms, made self-consistent at the one k-point (¼, ¼, ¼). Each run begins with a rough one in PBEsol, which in a charged cell gives a BRMIX warning, as it starts from neutral atoms. Every run is a single point at a structure that r²SCAN relaxed in our DFT code, in a cell that a learned potential had quenched. A defect's structure is a minimum from a search about one site. It needn't be the lowest there, nor its charge the stable one. The cell has one defect for about 100 O, and a uniform background cancels any charge. Its O are matched to the perfect film's by the least movement, which also names any vacant site, and a distance from the defect is from the nearest of that site and its H. r²SCAN and LAK are meta-GGAs, and HSE06 is a screened hybrid. A hyperfine coupling, as ESR or ENDOR sees it, is between the cell's one unpaired electron and a nucleus, with the atoms at rest, scalar relativity and no spin–orbit coupling. It has an isotropic (Fermi contact) part and a dipolar one, and its principal values include both. The core's polarisation is included for O, and left out for the metals. The nuclear g-factors are 5.586 for ¹H, −0.758 for ¹⁷O, 1.231 for ¹¹⁵In, 1.344 for ⁶⁹Ga and 0.350 for ⁶⁷Zn, from PySCF's table. An atom's spin is that within its own sphere, so the atoms' spins add up to less than one, and H's small sphere holds only about 37% of a neutral H atom's. The spread is the share of the atoms over which the spin lies, by the participation ratio of their spins' sizes. The pattern's standard deviation is that in field of all the ESR lines together, resolved splittings included, from the couplings of all the cell's In, Ga and H, taken as those isotopes, over all directions, at a g of 2 and in a much greater field. It isn't one line's width, and where one nucleus gives most of it, ESR may see separate lines. In, Ga and Zn count as bonded to O within 2.65, 2.35 and 2.5 Å, and to H within 2.45, 2.2 and 2.25, and H to O within 1.3.", "film's_making": "The film is modelled by 8 cubic, periodic and stoichiometric cells of 180 atoms, with no surface and no hydrogen of their own. A learned potential cooled each from a melt, at 10 K/ps from 1,900 to 700 K, at no pressure. r²SCAN relaxed the cells to zero pressure, though a cube keeps a shear stress of about 1 GPa, and aged them: it put a vacancy (neutral, and +2) or a proton at each O, or a hydride beside each metal atom, relaxed, undid that and relaxed again, and kept any form that was over 0.04 eV lower with no O–O or metal–metal bond. A wider search can still find lower ones. A sputtered or ALD film isn't made so, and its structure may differ.", "known_errors": "Such a form is almost never the stable one, and many sites have none. Of about 2,100, 99% lay over the mean of the two neighbouring charges in HSE06, and a neutral H atom by 1.7 to 3.2 eV. In eight small radicals in r²SCAN, each element's largest principal values were on average within 3% of those of PySCF with all electrons. In another, whose spin lies in a p orbital of O, r²SCAN's isotropic part there was 50% too large, and HSE06's 4%. At a Zn with spin in its d shell, the core's term that is left out can exceed the isotropic coupling. In six defects' cells in r²SCAN, four k-points moved the largest isotropic coupling by at most 3%, though in three the gap closed, so a larger cell, which wasn't tried, might not hold the electron so. LAK's and HSE06's values are at r²SCAN's structure, and would differ at their own. No second code has repeated a film.", "lab_check": "Against the largest principal values at ten nuclei, of interstitial Zn in ZnSe, H in CaF₂, muonium in MgO and the radicals ZnH, GaO and InO, HSE06's median miss was 5%, with eight within 30%, which passes our bars of 15% and three quarters. r²SCAN's was 5%, and LAK's 6%. But the only Ga and In among them, in GaO and InO, were 46 and 68% too small in HSE06, 30 and 44% in r²SCAN, and 10 and 12% in LAK. We found no measured coupling of a vacancy, or in a film.", "series": "Hyperfine couplings: oxygen vacancies in amorphous In–Ga oxide (In:Ga = 1:5)", "cell": {"name": "cell 8, site 131", "atoms_with_no_defect": "In12 Ga60 O108", "side_Å": 12.98, "film's_density_g/cm³": 5.5}, "charge": "+1", "metals_about_the_vacant_site_in_the_perfect_film": "Ga3", "atoms_within_4_Å_of_the_defect_or_described_below,_by_their_numbers_in_this_cell,_xyz_in_Å": "the vacant site: 0.00 0.00 0.00; Ga 48: 0.49 1.04 0.36; Ga 55: 0.10 -0.61 -1.73; O 145: 1.45 1.02 -1.23; O 170: 0.91 0.43 2.01; O 98: -2.12 -0.43 0.73; O 117: 0.81 -2.32 -1.22; O 96: -0.27 2.75 0.26; O 100: -1.64 -1.29 -2.09; O 73: 2.02 -2.06 1.25; Ga 68: -3.01 -1.13 -0.84; O 85: -1.90 1.92 -2.05; O 142: 0.95 -0.46 -3.35; Ga 37: -2.91 0.68 2.00; Ga 70: 2.69 -0.56 2.33; Ga 12: 2.57 -2.55 -0.56; In 10: -2.20 -2.33 1.83; O 87: -0.62 -3.61 0.88; Ga 40: -1.06 3.39 -1.34; Ga 50: -0.39 -3.68 -0.95; Ga 42: 0.81 -3.20 2.03; O 165: 3.42 -1.27 -1.64; Ga 27: 2.87 1.64 -2.27; Ga 34: -2.33 -2.62 -3.41", "electrons": "one more than O²⁻, OH⁻, H⁻ and H₂ need", "spin's_spread": {"r²SCAN": 0.043, "LAK": 0.043, "HSE06": 0.039}, "atom_with_the_most_spin_in_its_sphere": {"r²SCAN": "Ga 55", "LAK": "Ga 55", "HSE06": "Ga 55"}, "nuclei,_which_are_any_H_and_the_atoms_with_the_most_spin_or_contact_density": [{"nucleus": "⁶⁹Ga of atom 55", "neighbours": "O at 1.84, 1.90, 1.91 and 2.18 Å; nearest metal Ga at 2.69 Å", "from_the_defect_Å": 1.83, "in_the_perfect_film": "O at 1.86, 1.87, 1.91 and 1.92 Å; nearest metal Ga at 2.93 Å", "moved_from_there_Å": 0.84, "spin_in_s,_p_and_d": {"r²SCAN": "0.083 0.067 0.009", "LAK": "0.084 0.067 0.008", "HSE06": "0.087 0.070 0.011"}, "isotropic_coupling_MHz": {"r²SCAN": 1633, "LAK": 1655, "HSE06": 1686}, "principal_values_MHz": {"r²SCAN": [1586, 1590, 1722], "LAK": [1605, 1608, 1752], "HSE06": [1637, 1641, 1779]}}, {"nucleus": "⁶⁹Ga of atom 48", "neighbours": "O at 1.81, 1.86 and 1.87 Å; nearest metal Ga at 2.69 Å", "from_the_defect_Å": 1.21, "in_the_perfect_film": "O at 1.79, 1.82, 1.85 and 1.87 Å; nearest metal Ga at 2.93 Å", "moved_from_there_Å": 0.69, "spin_in_s,_p_and_d": {"r²SCAN": "0.060 0.058 0.016", "LAK": "0.059 0.057 0.016", "HSE06": "0.062 0.061 0.018"}, "isotropic_coupling_MHz": {"r²SCAN": 1176, "LAK": 1160, "HSE06": 1188}, "principal_values_MHz": {"r²SCAN": [1130, 1137, 1261], "LAK": [1110, 1116, 1253], "HSE06": [1141, 1146, 1277]}}, {"nucleus": "¹⁷O of atom 145", "neighbours_(and_how_many_O_each_metal_has)": "Ga at 1.86 Å (3 O), Ga at 1.86 Å (4 O), Ga at 2.18 Å (4 O)", "from_the_defect_Å": 2.16, "in_the_perfect_film": "Ga at 1.81 Å (4 O), Ga at 1.82 Å (4 O)", "moved_from_there_Å": 0.7, "spin_in_s,_p_and_d": {"r²SCAN": "0.024 0.085 0.000", "LAK": "0.024 0.089 0.000", "HSE06": "0.026 0.085 0.000"}, "isotropic_coupling_MHz": {"r²SCAN": -226, "LAK": -223, "HSE06": -233}, "principal_values_MHz": {"r²SCAN": [-209, -209, -260], "LAK": [-207, -207, -255], "HSE06": [-215, -215, -268]}}, {"nucleus": "¹⁷O of atom 170", "neighbours_(and_how_many_O_each_metal_has)": "Ga at 1.81 Å (3 O), Ga at 2.07 Å (5 O), In at 2.29 Å (6 O)", "from_the_defect_Å": 2.25, "in_the_perfect_film": "Ga at 1.79 Å (4 O), Ga at 1.88 Å (4 O), In at 2.34 Å (6 O)", "moved_from_there_Å": 1.16, "spin_in_s,_p_and_d": {"r²SCAN": "0.004 0.047 0.000", "LAK": "0.004 0.050 0.000", "HSE06": "0.004 0.045 0.000"}, "isotropic_coupling_MHz": {"r²SCAN": -37.2, "LAK": -38.2, "HSE06": -35.3}, "principal_values_MHz": {"r²SCAN": [-27.2, -27.7, -56.7], "LAK": [-28.2, -28.8, -57.6], "HSE06": [-25.8, -26.0, -54.0]}}, {"nucleus": "⁶⁹Ga of atom 27", "neighbours": "O at 1.81, 1.86, 1.87 and 1.89 Å; nearest metal Ga at 2.89 Å", "from_the_defect_Å": 4.01, "in_the_perfect_film": "O at 1.81, 1.82, 1.84 and 1.87 Å; nearest metal Ga at 2.92 Å", "moved_from_there_Å": 0.15, "spin_in_s,_p_and_d": {"r²SCAN": "0.021 0.018 0.001", "LAK": "0.020 0.018 0.001", "HSE06": "0.020 0.018 0.002"}, "isotropic_coupling_MHz": {"r²SCAN": 408, "LAK": 382, "HSE06": 376}, "principal_values_MHz": {"r²SCAN": [396, 396, 431], "LAK": [369, 369, 406], "HSE06": [364, 364, 400]}}, {"nucleus": "⁶⁹Ga of atom 34", "neighbours": "O at 1.90, 1.91, 1.99, 2.00 and 2.07 Å; nearest metal Ga at 3.05 Å", "from_the_defect_Å": 4.89, "in_the_perfect_film": "O at 1.91, 1.95, 1.95, 2.02 and 2.17 Å; nearest metal Ga at 2.98 Å", "moved_from_there_Å": 0.24, "spin_in_s,_p_and_d": {"r²SCAN": "0.005 0.003 0.000", "LAK": "0.005 0.003 0.000", "HSE06": "0.004 0.003 0.001"}, "isotropic_coupling_MHz": {"r²SCAN": 100, "LAK": 88, "HSE06": 84}, "principal_values_MHz": {"r²SCAN": [98, 98, 104], "LAK": [86, 86, 93], "HSE06": [82, 82, 88]}}], "ESR_pattern's_standard_deviation_mT": {"whole": {"r²SCAN": 82.5, "LAK": 82.5, "HSE06": 84.1}, "without_the_nucleus_that_adds_most": {"r²SCAN": 50.5, "LAK": 49.3, "HSE06": 50.3}}, "run_times": ["r²SCAN single point with spin, and hyperfine couplings, in VASP (179 atoms): 1,347 s on 16 vCPUs (Intel Xeon).", "LAK single point with spin, and hyperfine couplings, in VASP (179 atoms): 2,245 s on 16 vCPUs (Intel Xeon).", "HSE06 single point with spin, and hyperfine couplings, in VASP (179 atoms): 3,809 s on 32 vCPUs (Intel Xeon)."]}